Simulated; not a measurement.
{"formula": "CsMn(SCN)3", "space_group": "P2_1/c", "property": "vacancy", "of": {"defect": "Mn vacancy", "charge": 0}, "method": {"name": "r²SCAN supercell, relaxed in a fixed cell", "program": "dft", "known_error": "In 25 pure metals the vacancy's energy was 0.3 eV from the measured one on average and up to 1.1 eV off, and five vacancies other than O's in compounds with a gap were 0.2 to 1.1 eV too low; no alloy or metallic compound was checked, and of magnetic compounds only two oxides, whose O vacancies were 0.3 and 0.9 eV too high."}, "notes": ["Only the neutral defect was calculated, though in a crystal with a gap a charged one may cost less.", "An element's sites are numbered in the order in which the structure lists them.", "The remaining notes are on the crystal's structure and ground state.", "r²SCAN can choose the wrong magnetic order, or give one to a crystal that really has none."], "caution": "The crystal's structure or ground state is in some doubt; see the notes after the results.", "values": {"formation_energy_with_its_atom_put_in_its_element_eV": null, "element_as": null, "change_of_net_moment_muB": null}, "structure": {"cell": {"a": 5.681, "b": 13.665, "c": 13.547, "beta": 109.08}, "sites": [["Cs", "4e", 0.071, 0.2206, 0.2148], ["Mn", "2a", 0, 0, 0], ["Mn", "2d", 0.5, 0, 0.5], ["C", "4e", 0.0369, 0.5961, 0.0758], ["C", "4e", 0.3236, 0.5494, 0.738], ["C", "4e", 0.4812, 0.6224, 0.4944], ["N", "4e", 0.1535, 0.0611, 0.426], ["N", "4e", 0.2093, 0.5028, 0.6654], ["N", "4e", 0.2783, 0.5911, 0.4738], ["S", "4e", 0.239, 0.1671, 0.9776], ["S", "4e", 0.2956, 0.6482, 0.0783], ["S", "4e", 0.4797, 0.6157, 0.8383]], "relaxed_in": "r²SCAN", "starting_structure": "a measured one from the Crystallography Open Database"}, "ground_state": {"method": "r²SCAN", "program": "dft", "energy_above_hull_meV_per_atom": 175, "magnetic_order": "antiferromagnetic"}, "notes_on_the_results": {"notes": ["Its energy isn't settled. Of the 65 atoms over 5.2 Å away, it moves 4 by more than the 0.5 Å that is allowed. The largest such move is Cs's 0.53 Å, so the supercell may be too small for it, or the crystal unstable. In a supercell of 88 atoms that repeats every 11.4 Å, the calculation gave 3.58 eV for the vacancy on Mn2, against antiferromagnetic δ-Mn (space group Im-3m, lower in r²SCAN than its usual form). The cell's net moment changed by 3.00 μB. A lone vacancy's energy in this crystal may be very different, so nothing here counts as a value. A learned potential (PET-OMat) gave DFT its first guess. 11 further starting structures for DFT had a new bond between two of the vacancy's anions, or one anion moved into the empty site. Those gave no clearly lower form.", "The remaining notes are on the crystal's structure and ground state.", "Without a U, the gap in r²SCAN of a compound with moments on an open d shell can be several times too narrow."]}, "run_times": {"this_property": ["The learned potential PET-OMat, relaxations of a supercell with a vacancy (87 atoms, 2 defect positions): 8.4 min on 16 vCPUs (AMD EPYC).", "r²SCAN relaxation in a fixed cell, 17 runs (4 k-points, spin-polarised): from 93 s (87 atoms, 9 steps) to 6.3 min (87 atoms, 30 steps) on 16 vCPUs (AMD EPYC), summing to 55 min.", "r²SCAN single point, 11 runs (spin-polarised): from 23 s (88 atoms, 4 k-points) to 61 s (87 atoms, 8 k-points) on 16 vCPUs (AMD EPYC), summing to 7.3 min.", "Together these used 19 vCPU-hours.", "Its runs, timed or not, include those on the perfect crystal, but not any shared ones behind its element's energy."]}}